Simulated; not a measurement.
{"formula": "La3BeAlS7", "space_group": "P6_3", "property": "surface energy and band edges", "of": {"face": "(0 0 0 1)", "terminations": ["S, with 3 La at 1.42 Å beneath it as cut", "Be, with AlS3 at 0.75 Å and 3 S at 2.16 Å beneath it as cut"]}, "method": {"name": "r²SCAN on a slab", "program": "dft"}, "notes": ["The cut isn't flat, but goes round some atoms.", "The cut breaks 10.0 La–S (2.97 to 3.67 Å), 3.3 Al–S (2.46 Å) and 2.2 Be–S (2.10 Å) bonds per nm², for the two new faces together.", "The slab's two sides differ, so its energy and stress are their means, and any pair of numbers is in the order of the terminations.", "The slab is bare and stoichiometric. A learned potential (PET-OMat) chose its cut.", "The remaining notes are on the crystal's structure and ground state.", "The gap in r²SCAN is typically 20 to 30% too narrow, by our tests."], "caution": "Some of these results are doubtful; see the notes after them.", "values": {"mean_surface_energy_J_per_m2": null, "ionisation_energy_eV": null, "electron_affinity_eV": null}, "structure": {"cell": {"a": 10.198, "c": 5.989}, "sites": [["La", "6c", 0.1411, 0.3916, 0], ["Be", "2b", "1/3", "2/3", 0.4126], ["Al", "2a", 0, 0, 0.2956], ["S", "2b", "1/3", "2/3", 0.7633], ["S", "6c", 0.0785, 0.2153, 0.5527], ["S", "6c", 0.1125, 0.5925, 0.2845]], "relaxed_in": "r²SCAN", "starting_structure": "a calculated one from the Materials Project", "slab": {"atoms": 72, "thickness_A": 18.0, "surface_cell": {"a": 10.2, "b": 10.2, "gamma": 120.0}}}, "ground_state": {"method": "r²SCAN", "program": "dft", "energy_above_hull_meV_per_atom": 66, "magnetic_order": "none"}, "notes_on_the_results": {"notes": ["As cut, the slab has an electric field inside, from a polar cut or from charge that passes between its sides, and it wasn't relaxed. Another termination of this face needn't have one. Such a field tilts a slab's levels, and makes its energy depend on its thickness. So its figures are unreliable, and none is given as a value.", "The remaining notes are on the crystal's structure and ground state.", "The crystal lies 66 meV per atom above another structure of this formula, one from the Materials Project in space group P6_3 too but with its atoms arranged differently."], "on_the_method": {"known_error": "None applies, since it gives no value."}}, "run_times": {"this_property": ["The learned potential PET-OMat, first guess at the structure, which DFT may not use (24 atoms): 8 s on 4 vCPUs (Intel Xeon).", "The learned potential PET-OMat, screening and relaxations of candidate slabs, 6 runs: from 1.7 min (at most 128 atoms, 1 face) to 5.7 min (at most 128 atoms, 13 faces) on 16 vCPUs, summing to 15 min.", "r²SCAN single point, 19 runs: from 10 s (24 atoms, 36 k-points) to 18 min (120 atoms, 30 k-points, cell with vacuum) on 16 vCPUs, summing to 71 min.", "r²SCAN single point (24 atoms, 20 k-points): 38 s on 4 vCPUs (Intel Xeon).", "r²SCAN single point, 3 runs (24 atoms): from 22 s (20 k-points) to 56 s (28 k-points) on 4 vCPUs (Intel Xeon), summing to 1.8 min.", "r²SCAN single point (48 atoms, 8 k-points, cell with vacuum): 18 s on 16 vCPUs (AMD EPYC).", "r²SCAN relaxation in a fixed cell (48 atoms, 6 k-points, cell with vacuum, 5 steps): 1.9 min on 4 vCPUs (Intel Xeon 6975P-C).", "r²SCAN relaxation in a fixed cell (72 atoms, 6 k-points, cell with vacuum, 7 steps): 31 s on 16 vCPUs (AMD EPYC).", "r²SCAN single point with band energies (72 atoms, 8 k-points, bands at 18 k-points, cell with vacuum): 2.4 min on 16 vCPUs (Intel Xeon).", "r²SCAN single point with band energies, 2 runs (24 atoms, bands at 1 k-point): 18 s (36 k-points) and 24 s (16 k-points) on 4 vCPUs.", "HSE06 single point with band energies (24 atoms, 36 k-points, bands at 2 k-points): 28 s on 32 vCPUs (AMD EPYC).", "HSE06 single point (48 atoms, 6 k-points, cell with vacuum): 2.3 min on 16 vCPUs (Intel Xeon).", "Together these used 25 vCPU-hours.", "These runs were for 7 cuts of its faces together."]}}